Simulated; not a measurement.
{"material": "amorphous Sn₄₅In₃₂Ga₂₃ oxide", "nominal_atomic_percent": {"Ga": 8.44, "In": 11.74, "O": 63.3, "Sn": 16.51}, "how_its_cells_were_made": "The learned potential PET-MAD-S 1.6 cooled 6 melts of about 99 atoms (starting temperature 3600 to 4300 K) at 79 to 240 K/ps, with its pressure corrected to DFT's, to 45% of their starting temperature, and then to 300 K in a few ps. VASP, in r²SCAN+rVV10 without spin, then relaxed each glass's atoms and volume at 0 K. Springs kept the hot anions from pairing. So fast a quench leaves more disorder than a real glass has, and the composition may really crystallise or unmix.", "cell": "Number 1 of 6. One cell's values scatter about the glass's.", "atoms_in_the_cell": {"Ga": 8, "In": 12, "O": 64, "Sn": 17}, "structure": {"method": "A learned potential's quench, last relaxed in r²SCAN+rVV10 by our DFT code.", "cubic_cell_side_angstrom": 10.755, "positions_angstrom": {"Ga": [[6.23, 1.37, 9.35], [6.28, 7.89, 4.22], [3.0, 4.98, 7.73], [8.57, 7.8, 1.79], [2.08, 6.62, 4.95], [4.99, 2.46, 6.79], [6.7, 10.59, 5.7], [5.85, 4.93, 4.86]], "In": [[0.99, 1.32, 2.36], [0.57, 2.29, 9.78], [9.57, 0.34, 7.24], [3.96, 2.86, 3.57], [1.46, 2.03, 6.09], [7.72, 7.92, 7.3], [6.78, 2.92, 1.67], [3.39, 0.13, 8.7], [3.78, 10.64, 5.05], [5.88, 10.42, 1.98], [8.67, 10.74, 0.04], [0.54, 9.18, 3.88]], "O": [[9.84, 7.88, 3.16], [2.34, 0.97, 10.55], [10.22, 5.28, 5.55], [1.7, 10.06, 2.09], [4.91, 1.88, 1.83], [3.52, 6.06, 9.19], [6.62, 2.09, 7.69], [2.04, 8.06, 0.47], [10.67, 0.78, 0.39], [7.73, 10.05, 7.04], [5.27, 6.61, 5.19], [5.94, 6.75, 10.65], [2.17, 3.79, 10.15], [0.76, 5.48, 1.27], [4.64, 3.63, 5.37], [0.66, 1.38, 7.87], [4.79, 9.25, 8.48], [5.48, 9.1, 5.58], [0.63, 7.63, 5.64], [7.54, 4.74, 1.19], [4.48, 1.72, 9.51], [7.17, 10.15, 3.91], [2.97, 6.51, 6.61], [7.86, 8.37, 9.31], [10.1, 9.08, 0.08], [6.65, 10.6, 10.13], [9.2, 6.52, 7.9], [7.65, 4.89, 5.2], [1.48, 4.11, 7.25], [9.71, 5.03, 3.08], [4.56, 4.04, 7.89], [3.0, 9.23, 6.43], [7.19, 2.52, 10.39], [0.23, 2.85, 4.46], [7.91, 7.79, 5.3], [5.24, 7.7, 2.67], [8.0, 2.76, 3.5], [1.79, 9.58, 8.9], [3.42, 1.35, 6.95], [10.54, 3.06, 1.67], [3.55, 6.28, 1.45], [9.42, 3.46, 7.17], [2.32, 7.98, 3.71], [4.97, 4.24, 0.26], [7.44, 9.06, 1.14], [5.88, 6.93, 7.91], [0.54, 10.43, 5.75], [9.0, 1.25, 9.04], [5.48, 4.44, 3.05], [2.43, 2.99, 2.11], [0.71, 6.39, 9.15], [7.64, 0.91, 1.72], [2.25, 5.0, 4.16], [9.9, 3.97, 9.75], [5.49, 1.15, 5.36], [10.09, 9.03, 7.97], [9.17, 6.66, 0.44], [7.46, 6.77, 2.97], [4.58, 9.38, 0.59], [2.52, 1.44, 4.31], [4.2, 10.04, 3.14], [10.23, 0.11, 3.14], [7.32, 4.86, 8.72], [8.76, 1.39, 5.53]], "Sn": [[1.2, 9.9, 0.11], [8.5, 0.84, 3.56], [1.1, 8.99, 7.06], [9.0, 6.42, 4.37], [3.6, 2.67, 0.31], [6.02, 8.69, 10.07], [4.49, 7.86, 6.87], [3.4, 8.41, 2.04], [5.51, 5.29, 9.25], [2.17, 6.02, 10.71], [9.1, 3.44, 5.11], [0.88, 4.29, 2.95], [9.53, 4.75, 0.95], [8.21, 3.14, 8.77], [9.76, 7.61, 9.51], [10.54, 5.13, 7.6], [5.61, 5.91, 1.68]]}}, "density": {"method": "The volume that VASP's r²SCAN+rVV10 gave after the learned potential's quench.", "known_error": "It was 4% from the measured density (root mean square) in 45 oxide glasses and dense films.", "g_per_cm3": 6.64}, "thermal_conductivity": {"method": "Calculated by the harmonic theory of Allen and Feldman, in r²SCAN+rVV10 without spin, by our plane-wave PAW DFT code. That relaxed the cell's atoms again at its volume, to 0.003 eV/Å, and found its force constants by perturbation theory, at 500 eV and Γ. They were interpolated to 4×4×4 wavevectors, with the long-ranged forces of the Born charges. A mode's diffusivity sums its couplings to the others by the heat flux, and we gave that sum's delta function a Gaussian's standard deviation of 1 meV, which is four spacings of the lower half of the modes. The modes have Bose–Einstein statistics, and the structure is frozen at every temperature. Anharmonicity, the long free paths of sound waves, any electrons' heat and a film's interfaces are left out.", "known_error": "It usually reads low, and it failed its check on films. For about 55 bulk oxide glasses at room temperature, it gave a median 0.8 of the measured value, and 0.65 to 1.1 for eight in ten. About a quarter of those were measured as diffusivities, which we multiplied by our own heat capacities. For 19 oxide and nitride films the median was 0.8 too, but that range was 0.5 to 1.6, and it predicted the changes between one laboratory's films no better than assuming none. In–Zn and In–Ga–Zn oxides read 0.45 to 0.75, and no oxide of Hf or Zr could be checked. Other temperatures are nearly unchecked, and the cold values can be much lower still, as Si₃N₄'s was at 100 K.", "at_300_k_w_per_m_k": 0.861, "along_x_y_and_z_at_300_k_w_per_m_k": [0.819, 0.875, 0.89], "by_temperature_w_per_m_k": {"100 K": 0.466, "150 K": 0.623, "200 K": 0.732, "250 K": 0.808, "300 K": 0.861, "400 K": 0.927, "500 K": 0.963, "600 K": 0.984}}, "dielectric_response": {"method": "Perturbation theory in r²SCAN+rVV10 by our DFT code, on a shifted 2×2×2 mesh, with the ions' part from the harmonic modes at Γ. One soft mode can dominate that part in a cell.", "known_error": "These weren't themselves checked against measurements. In 356 oxide cells both constants were a median 2% above those of a method in VASP, whose static constant erred by about 25% against measured oxides. That one was 1.6 to 1.8 times too high for five of nine films with much La or Zr, and only 0.4 to 0.6 of the four highest measured constants, those of Nb₂O₅, SrTa₂O₆, LaLuO₃ and a bismuth borate.", "electronic_dielectric_constant": 4.36, "static_dielectric_constant": 19.3, "mean_born_charges_e": {"Ga": 3.0, "In": 3.4, "O": -2.12, "Sn": 4.16}}, "notes_on_the_results": {"remarks": ["1 of the 6 melts showed Bragg peaks at first, and ended amorphous only when cooled again, faster."]}, "run_times": ["r²SCAN+rVV10 relaxation, perturbation theory with a field and Allen–Feldman sums in our DFT code (101 atoms): 723 s on 16 vCPUs (AMD EPYC)."]}